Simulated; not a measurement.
{"formula": "CrTi2V3(PO4)6", "space_group": "P1", "property": "magnetic ground state among collinear orders", "method": {"name": "r²SCAN+U (U = 1 eV on Cr, 1.4 eV on Ti and 1 eV on V)", "program": "dft", "known_error": "On oxides and halides with a U in our tests, it told rightly whether a magnet has a net moment or is an antiferromagnet in 158 of 184, missed measured ordered moments by 0.3 μB on average, and gave an order to 10 of 11 that really have none. Its competing phases and elements may have used any of our builds. Put on one zero, their energies agreed within 0.13 meV per atom in nine of ten, but about one magnetic run in fifty ended in another state."}, "notes": ["The moments are spins alone, and a site's is that within a sphere whose radius is about 0.4 of its atom's shortest bond.", "A label such as Ti1 counts that element's sites, in the structure's order.", "In our tests on oxides, the gap in r²SCAN with a U missed measured ones by 0.5 eV on average, and was about as often too wide as too narrow.", "With a U, an order of the d orbitals can distort a crystal far more than it really does."], "caution": "Some of these results are doubtful; see the notes after them.", "values": {"magnetic_order": "ferrimagnetic", "kind_of_order_is_decided_in_this_method": false, "net_moment_μB_per_formula_unit": 1.0, "magnetisation_T": 0.027, "site_moments_μB": {"Cr": 2.37, "Ti1": -0.72, "Ti2": 0.72, "V1": 1.48, "V2": -1.49, "V3": -1.48}, "list_of_orders": [{"order": "spins opposed in all of the Ti1–V1 pairs at 2.89 Å, all of the V1–V2 pairs at 4.39 Å, all of the Cr–V3 pairs at 4.40 Å, all of the Ti1–V2 pairs at 4.94 Å and all of the Ti2–V1 pairs at 4.95 Å", "energy_meV_per_magnetic_atom": -15.6}, {"order": "the ground state's order (spins opposed in all of the Ti1–V1 pairs at 2.89 Å, all of the V1–V2 pairs at 4.39 Å, all of the Cr–V3 pairs at 4.40 Å, none of the Ti1–V2 pairs at 4.94 Å and none of the Ti2–V1 pairs at 4.95 Å)", "energy_meV_per_magnetic_atom": -15.6}, {"order": "spins opposed in all of the Ti1–V1 pairs at 2.89 Å, all of the V1–V2 pairs at 4.39 Å, all of the Cr–V3 pairs at 4.40 Å, all of the Ti1–V2 pairs at 4.94 Å and half of the Ti2–V1 pairs at 4.95 Å", "energy_meV_per_magnetic_atom": -15.3}, {"order": "Cr and V opposed to Ti (spins opposed in all of the Ti1–V1 pairs at 2.89 Å, none of the V1–V2 pairs at 4.39 Å, none of the Cr–V3 pairs at 4.40 Å, all of the Ti1–V2 pairs at 4.94 Å and all of the Ti2–V1 pairs at 4.95 Å)", "energy_meV_per_magnetic_atom": -12.8}, {"order": "Cr and Ti opposed to V (spins opposed in all of the Ti1–V1 pairs at 2.89 Å, none of the V1–V2 pairs at 4.39 Å, all of the Cr–V3 pairs at 4.40 Å, all of the Ti1–V2 pairs at 4.94 Å and all of the Ti2–V1 pairs at 4.95 Å)", "energy_meV_per_magnetic_atom": -11.1}, {"order": "Cr opposed to Ti and V (spins opposed in none of the Ti1–V1 pairs at 2.89 Å, none of the V1–V2 pairs at 4.39 Å, all of the Cr–V3 pairs at 4.40 Å, none of the Ti1–V2 pairs at 4.94 Å and none of the Ti2–V1 pairs at 4.95 Å)", "energy_meV_per_magnetic_atom": -3.7}, {"order": "parallel spins", "energy_meV_per_magnetic_atom": 0}]}, "structure": {"cell": {"a": 8.3, "b": 8.392, "c": 8.404, "alpha": 61.38, "beta": 61.97, "gamma": 61.95}, "sites": [["Cr", "1a", 0, 0, 0], ["Ti", "1a", 0.143, 0.1395, 0.1425], ["Ti", "1a", 0.6412, 0.6404, 0.6409], ["V", "1a", 0.2849, 0.2806, 0.2812], ["V", "1a", 0.4969, 0.5001, 0.5011], ["V", "1a", 0.7845, 0.7803, 0.7816], ["P", "1a", 0.0976, 0.683, 0.3884], ["P", "1a", 0.1831, 0.6021, 0.8927], ["P", "1a", 0.3898, 0.0971, 0.6858], ["P", "1a", 0.6012, 0.8882, 0.1818], ["P", "1a", 0.6855, 0.3887, 0.0993], ["P", "1a", 0.8906, 0.1829, 0.6003], ["O", "1a", 0.0334, 0.6392, 0.8145], ["O", "1a", 0.0459, 0.2, 0.3974], ["O", "1a", 0.0823, 0.8867, 0.2336], ["O", "1a", 0.141, 0.5301, 0.3171], ["O", "1a", 0.1415, 0.7561, 0.9624], ["O", "1a", 0.1962, 0.3991, 0.0487], ["O", "1a", 0.2357, 0.0776, 0.8891], ["O", "1a", 0.249, 0.646, 0.4648], ["O", "1a", 0.3192, 0.1372, 0.5306], ["O", "1a", 0.3888, 0.5841, 0.7411], ["O", "1a", 0.3946, 0.0413, 0.1975], ["O", "1a", 0.4596, 0.252, 0.6492], ["O", "1a", 0.5337, 0.313, 0.1363], ["O", "1a", 0.5448, 0.8946, 0.7029], ["O", "1a", 0.5825, 0.7336, 0.3861], ["O", "1a", 0.6423, 0.8153, 0.0309], ["O", "1a", 0.6454, 0.4563, 0.2538], ["O", "1a", 0.6995, 0.5455, 0.8971], ["O", "1a", 0.7366, 0.3865, 0.5805], ["O", "1a", 0.7531, 0.9618, 0.1461], ["O", "1a", 0.8183, 0.0296, 0.6379], ["O", "1a", 0.8915, 0.2352, 0.0801], ["O", "1a", 0.8926, 0.6984, 0.5416], ["O", "1a", 0.9616, 0.1438, 0.7546]], "relaxed_in": "r²SCAN+U (U = 1 eV on Cr, 1.4 eV on Ti and 1 eV on V)", "starting_structure": "a calculated one from the Materials Project"}, "ground_state": {"method": "r²SCAN+U", "program": "dft", "energy_above_hull_meV_per_atom": 49}, "notes_on_the_results": {"notes": ["By their coarse meshes of k-points, the list's energies can be several meV off.", "The crystal's relaxation began in space group R3 with 36 atoms in the primitive cell, and didn't keep that symmetry.", "The magnetic order is undecided, since the lowest states are too close to rank with confidence. One of them has opposed spins and no net moment, and the values are for another. Spins are opposed in all of the Ti1–V1 pairs at 2.84 Å and in all of the Ti2–V3 pairs at 2.86 Å.", "This is the lowest state found from 71 collinear starts. The list's distances and energies, per Cr or Ti or V atom, are from rougher runs with fewer k-points, on the structure relaxed from parallel spins. With the two compared states relaxed and with the full k-points, this state lies 22 meV per Cr or Ti or V atom below parallel spins. The list leaves out further states, from −15.1 up.", "The electrons with a U may settle in several states, and this is the lowest that a search found in this cell. The orbitals with a U have less symmetry than the starting structure, and the atoms were free to follow. A run that starts from free atoms' orbitals, with high parallel spins, ends instead in a metal. That lies 29 meV per atom above the lowest state that a search of the orbitals finds, with both on a starting guess that a learned potential had relaxed and DFT hadn't."]}}